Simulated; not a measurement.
{"formula": "Cs5P5Se12", "space_group": "P-4", "property": "formation and cohesive energy", "units": {"formation energy": "eV per atom", "cohesive energy": "eV per atom"}, "notes": ["The measured volume is a single paper's, mostly at room temperature, and other papers' can differ from it by 1 or 2%.", "These energies are for 0 K, without zero-point motion, and without spin–orbit coupling unless their method names it.", "The starting structure is a measured one from the Crystallography Open Database, with 44 atoms in the primitive cell.", "A method without structure_from relaxed the crystal itself. Its time sums all of its runs on this crystal, with any search of magnetic orders. A method with structure_from starts from that ground state, whose runs its time leaves out, and so does one with relaxed_again_from, which then relaxes the crystal by its own method. Runs on elements and free atoms, which many crystals share, are mostly left out too. Machines differ, so like runs' times can differ severalfold. K-points are counted before symmetry."], "calculated": {"the local density approximation": [{"method": "LDA", "program": "our DFT code", "notes": ["Its PAW files were made for PBE, and in tests two programs' LDA formation energies typically differed by 0.01 eV per atom, and by 0.02 in oxides."], "values": {"formation energy": -0.622}, "volume_above_measured_percent": -9.4, "vCPU_hours": 1.7, "longest_run": "Our DFT code, LDA single point (44 atoms, 8 k-points, spin-polarised): 6.5 min on 4 vCPUs (Intel Xeon)"}], "GGAs": [{"method": "AM05", "program": "VASP 6.6.1", "values": {"formation energy": -0.632}, "volume_above_measured_percent": 4.9}, {"method": "BLYP", "program": "our DFT code", "values": {"formation energy": -0.623}, "volume_above_measured_percent": 22.2, "vCPU_hours": 2.1, "longest_run": "Our DFT code, BLYP single point (44 atoms, 8 k-points, spin-polarised): 6.2 min on 4 vCPUs (Intel Xeon)"}, {"method": "PBE", "program": "VASP 6.6.1", "values": {"formation energy": -0.631}, "volume_above_measured_percent": 8.6}, {"method": "PBE", "program": "our DFT code", "values": {"formation energy": -0.632}, "volume_above_measured_percent": 8.6, "vCPU_hours": 1.6, "longest_run": "Our DFT code, PBE single point (44 atoms, 8 k-points, spin-polarised): 6.1 min on 4 vCPUs (Intel Xeon)"}, {"method": "PBEsol", "program": "our DFT code", "values": {"formation energy": -0.62}, "volume_above_measured_percent": -2.4, "vCPU_hours": 1.1, "longest_run": "Our DFT code, PBEsol single point (44 atoms, 8 k-points, spin-polarised): 6.3 min on 4 vCPUs (Intel Xeon)"}, {"method": "PBEsol", "program": "VASP 6.6.1", "values": {"formation energy": -0.618}, "volume_above_measured_percent": -2.3}, {"method": "revPBE", "program": "our DFT code", "values": {"formation energy": -0.605}, "volume_above_measured_percent": 20.2, "vCPU_hours": 2.0, "longest_run": "Our DFT code, revPBE single point (44 atoms, 8 k-points, spin-polarised): 6.5 min on 4 vCPUs (Intel Xeon)"}, {"method": "RPBE", "program": "our DFT code", "values": {"formation energy": -0.599}, "volume_above_measured_percent": 22.7, "vCPU_hours": 2.3, "longest_run": "Our DFT code, RPBE single point (44 atoms, 8 k-points, spin-polarised): 6.3 min on 4 vCPUs (Intel Xeon)"}], "GGAs with dispersion forces": [{"method": "BEEF-vdW", "program": "VASP 6.6.1", "values": {"formation energy": -0.643}, "volume_above_measured_percent": 10.0}, {"method": "optB86b-vdW", "program": "VASP 6.6.1", "values": {"formation energy": -0.634}, "volume_above_measured_percent": -2.6}, {"method": "optB88-vdW", "program": "VASP 6.6.1", "values": {"formation energy": -0.643}, "volume_above_measured_percent": -0.8}, {"method": "PBE+D3", "program": "our DFT code", "values": {"formation energy": -0.615}, "volume_above_measured_percent": -2.4, "vCPU_hours": 1.4, "longest_run": "Our DFT code, PBE+D3 single point (44 atoms, 8 k-points, spin-polarised): 6.4 min on 4 vCPUs (Intel Xeon)"}, {"method": "rev-vdW-DF2", "program": "VASP 6.6.1", "values": {"formation energy": -0.619}, "volume_above_measured_percent": -2.0}, {"method": "revPBE+D3", "program": "our DFT code", "values": {"formation energy": -0.582}, "volume_above_measured_percent": -2.5, "vCPU_hours": 1.7, "longest_run": "Our DFT code, revPBE+D3 single point (44 atoms, 8 k-points, spin-polarised): 6.5 min on 4 vCPUs (Intel Xeon)"}, {"method": "rVV10", "program": "VASP 6.6.1", "values": {"formation energy": -0.604}, "volume_above_measured_percent": -0.6}, {"method": "vdW-DF-cx", "program": "VASP 6.6.1", "values": {"formation energy": -0.628}, "volume_above_measured_percent": -3.4}, {"method": "vdW-DF2", "program": "VASP 6.6.1", "values": {"formation energy": -0.619}, "volume_above_measured_percent": 10.3}, {"method": "vdW-DF3-opt2", "program": "VASP 6.6.1", "values": {"formation energy": -0.616}, "volume_above_measured_percent": -3.5}], "meta-GGAs": [{"method": "LAK", "program": "VASP 6.6.1", "values": {"formation energy": -0.715}, "volume_above_measured_percent": 5.3}, {"method": "MS2", "program": "VASP 6.6.1", "values": {"formation energy": -0.671}, "volume_above_measured_percent": 4.7}, {"method": "revTPSS", "program": "VASP 6.6.1", "notes": ["In our tests this functional took one or more elements, which it isn't run on, to energies that seem too low by over 0.1 eV per atom. A compound could do the same."], "values": {"formation energy": -0.669}, "volume_above_measured_percent": 4.5}, {"method": "r²SCAN", "program": "our DFT code", "values": {"formation energy": -0.749, "cohesive energy": 3.05}, "volume_above_measured_percent": 4.1, "vCPU_hours": 1.0, "longest_run": "Our DFT code, r²SCAN relaxation (44 atoms, 8 k-points, 7 steps): 72 s on 16 vCPUs (AMD EPYC)"}, {"method": "r²SCAN", "program": "VASP 6.6.1", "values": {"formation energy": -0.746, "cohesive energy": 3.06}, "volume_above_measured_percent": 4.1}, {"method": "r²SCAN", "program": "ABINIT 10.8.3", "values": {"formation energy": -0.741}, "volume_above_measured_percent": 4.6}, {"method": "r²SCAN+D3", "program": "our DFT code", "values": {"formation energy": -0.744}, "volume_above_measured_percent": -0.7, "vCPU_hours": 2.4, "longest_run": "Our DFT code, r²SCAN+D3 single point with band energies (44 atoms, 8 k-points, bands at 45 k-points): 4.1 min on 16 vCPUs (Intel Xeon)"}, {"method": "r²SCAN+D4", "program": "our DFT code", "values": {"formation energy": -0.73}, "volume_above_measured_percent": 0.8, "vCPU_hours": 1.5, "longest_run": "Our DFT code, r²SCAN+D4 single point with band energies (44 atoms, 8 k-points, bands at 44 k-points): 1.9 min on 16 vCPUs (Intel Xeon)"}, {"method": "r²SCAN+rVV10", "program": "our DFT code", "values": {"formation energy": -0.747, "cohesive energy": 3.2}, "volume_above_measured_percent": -1.6, "vCPU_hours": 1.3, "longest_run": "Our DFT code, r²SCAN+rVV10 single point (44 atoms, 45 k-points): 88 s on 16 vCPUs (Intel Xeon)"}, {"method": "r²SCAN-L", "program": "VASP 6.6.1", "notes": ["In our tests this functional took one or more elements, which it isn't run on, to energies that seem too low by over 0.1 eV per atom. A compound could do the same."], "values": {"formation energy": -0.703}, "volume_above_measured_percent": 3.3}, {"method": "SCAN", "program": "VASP 6.6.1", "values": {"formation energy": -0.722}, "volume_above_measured_percent": 2.7}], "hybrid functionals": [{"method": "B3LYP", "program": "our DFT code", "values": {"formation energy": -0.697}, "volume_above_measured_percent": 17.0, "vCPU_hours": 4.2, "longest_run": "Our DFT code, B3LYP relaxation (44 atoms, 4 k-points, 8 steps): 4.7 min on 32 vCPUs (AMD EPYC)"}, {"method": "HSE06", "program": "our DFT code", "values": {"formation energy": -0.699}, "volume_above_measured_percent": 7.0, "vCPU_hours": 4.1, "longest_run": "Our DFT code, HSE06 relaxation (44 atoms, 4 k-points, 9 steps): 3.8 min on 32 vCPUs (AMD EPYC)"}, {"method": "HSE06", "program": "VASP 6.6.1", "values": {"formation energy": -0.7}, "volume_above_measured_percent": 7.2}, {"method": "HSE06+D3", "program": "our DFT code", "values": {"formation energy": -0.725}, "volume_above_measured_percent": -6.4, "vCPU_hours": 4.7, "longest_run": "Our DFT code, HSE06+D3 relaxation (44 atoms, 4 k-points, 7 steps): 2.6 min on 32 vCPUs (AMD EPYC)"}, {"method": "HSEsol", "program": "our DFT code", "values": {"formation energy": -0.708}, "volume_above_measured_percent": -0.6, "vCPU_hours": 80, "longest_run": "Our DFT code, HSEsol relaxation (44 atoms, 4 k-points, 5 steps): 2.3 h on 32 vCPUs (Intel Xeon)"}, {"method": "PBE0", "program": "our DFT code", "values": {"formation energy": -0.709}, "volume_above_measured_percent": 6.7, "vCPU_hours": 4.0, "longest_run": "Our DFT code, PBE0 relaxation (44 atoms, 4 k-points, 9 steps): 3.5 min on 32 vCPUs (AMD EPYC)"}, {"method": "r²SCAN0", "program": "our DFT code", "values": {"formation energy": -0.783}, "volume_above_measured_percent": 3.7, "vCPU_hours": 4.1, "longest_run": "Our DFT code, r²SCAN0 relaxation (44 atoms, 4 k-points, 8 steps): 3.7 min on 32 vCPUs (AMD EPYC)"}, {"method": "r²SCANh", "program": "our DFT code", "values": {"formation energy": -0.765}, "volume_above_measured_percent": 4.0, "vCPU_hours": 3.1, "longest_run": "Our DFT code, r²SCANh relaxation (44 atoms, 4 k-points, 8 steps): 3.0 min on 32 vCPUs (AMD EPYC)"}]}, "without_a_value": [{"methods": ["OFR2 in VASP"], "why": "Our set-up doesn't run it."}], "notes_on_the_results": {"notes_on_several_methods": [{"methods": "all", "note": "Its formation energy is from bcc Cs (space group Im-3m), black P (space group Cmce; measured enthalpies usually start from red P or else from white P, which lies higher) and trigonal Se (space group P3_121)."}]}}